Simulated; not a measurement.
{"series": "Hyperfine couplings: oxygen vacancies in amorphous In–Ga–Zn oxide (In:Ga:Zn = 3:2:1)", "what_changes": "the site", "about": "These values are gathered from the members' own records, and the series may have further members that aren't given here. A pair of members is compared in the methods that have both. The methods disagree on it if two put it in opposite orders, each by more than any stated margin, and it's otherwise too close to tell if one is within that margin. Signs are counted likewise. A percentage is null where the mean size is within the margin. Agreement between methods doesn't show that they're right.", "quantities": [{"quantity": "the standard deviation of the whole ESR pattern at charge +1, in mT", "methods_and_checks": ["Plane-wave PAW DFT in VASP 6.6.1, with the potentials In_d, Ga_d_GW, Zn, O and H, at 450 eV, in a periodic amorphous cell of about 72 metal atoms, made self-consistent at the one k-point (¼, ¼, ¼). Each run begins with a rough one in PBEsol, which in a charged cell gives a BRMIX warning, as it starts from neutral atoms. Every run is a single point at a structure that r²SCAN relaxed in our DFT code, in a cell that a learned potential had quenched. A defect's structure is a minimum from a search about one site. It needn't be the lowest there, nor its charge the stable one. The cell has one defect for about 100 O, and a uniform background cancels any charge. Its O are matched to the perfect film's by the least movement, which also names any vacant site, and a distance from the defect is from the nearest of that site and its H. r²SCAN and LAK are meta-GGAs, and HSE06 is a screened hybrid. A hyperfine coupling, as ESR or ENDOR sees it, is between the cell's one unpaired electron and a nucleus, with the atoms at rest, scalar relativity and no spin–orbit coupling. It has an isotropic (Fermi contact) part and a dipolar one, and its principal values include both. The core's polarisation is included for O, and left out for the metals. The nuclear g-factors are 5.586 for ¹H, −0.758 for ¹⁷O, 1.231 for ¹¹⁵In, 1.344 for ⁶⁹Ga and 0.350 for ⁶⁷Zn, from PySCF's table. An atom's spin is that within its own sphere, so the atoms' spins add up to less than one, and H's small sphere holds only about 37% of a neutral H atom's. The spread is the share of the atoms over which the spin lies, by the participation ratio of their spins' sizes. The pattern's standard deviation is that in field of all the ESR lines together, resolved splittings included, from the couplings of all the cell's In, Ga and H, taken as those isotopes, over all directions, at a g of 2 and in a much greater field. It isn't one line's width, and where one nucleus gives most of it, ESR may see separate lines. In, Ga and Zn count as bonded to O within 2.65, 2.35 and 2.5 Å, and to H within 2.45, 2.2 and 2.25, and H to O within 1.3. Such a form is almost never the stable one, and many sites have none. Of about 2,100, 99% lay over the mean of the two neighbouring charges in HSE06, and a neutral H atom by 1.7 to 3.2 eV. In eight small radicals in r²SCAN, each element's largest principal values were on average within 3% of those of PySCF with all electrons. In another, whose spin lies in a p orbital of O, r²SCAN's isotropic part there was 50% too large, and HSE06's 4%. At a Zn with spin in its d shell, the core's term that is left out can exceed the isotropic coupling. In six defects' cells in r²SCAN, four k-points moved the largest isotropic coupling by at most 3%, though in three the gap closed, so a larger cell, which wasn't tried, might not hold the electron so. LAK's and HSE06's values are at r²SCAN's structure, and would differ at their own. No second code has repeated a film. Against the largest principal values at ten nuclei, of interstitial Zn in ZnSe, H in CaF₂, muonium in MgO and the radicals ZnH, GaO and InO, HSE06's median miss was 5%, with eight within 30%, which passes our bars of 15% and three quarters. r²SCAN's was 5%, and LAK's 6%. But the only Ga and In among them, in GaO and InO, were 46 and 68% too small in HSE06, 30 and 44% in r²SCAN, and 10 and 12% in LAK. We found no measured coupling of a vacancy, or in a film."], "members": [{"member": "cell 1, site 154", "note": "Its form lies over another that a wider search found at its site.", "r²SCAN": 89.5, "LAK": 86.8, "HSE06": 95.5}, {"member": "cell 1, site 154, from a later search", "note": "Its form is shallow in r²SCAN, and may ionise in a larger cell.", "r²SCAN": 244.4, "LAK": 246.2, "HSE06": 263.4}, {"member": "cell 1, site 157", "note": "Its form is shallow in r²SCAN, and may ionise in a larger cell.", "r²SCAN": 91.1, "LAK": 89.9, "HSE06": 90.9}, {"member": "cell 1, site 94", "note": "Its form is shallow in r²SCAN, and may ionise in a larger cell.", "r²SCAN": 451.8, "LAK": 473.2, "HSE06": 483.5}, {"member": "cell 2, site 109", "note": "Its form is shallow in r²SCAN, and may ionise in a larger cell.", "r²SCAN": 298.1, "LAK": 320.3, "HSE06": 351.6}, {"member": "cell 2, site 113", "note": "Its form is shallow in r²SCAN, and may ionise in a larger cell.", "r²SCAN": 341.4, "LAK": 380.2, "HSE06": 398.1}, {"member": "cell 3, site 118", "r²SCAN": 131.3, "LAK": 124.1, "HSE06": 141.8}, {"member": "cell 3, site 129", "note": "Its form is shallow in r²SCAN, and may ionise in a larger cell.", "r²SCAN": 52.2, "LAK": 52.8, "HSE06": 55.7}, {"member": "cell 4, site 166", "r²SCAN": 96.3, "LAK": 91.4, "HSE06": 96.8}, {"member": "cell 5, site 109", "r²SCAN": 173.9, "LAK": 170.1, "HSE06": 184.3}, {"member": "cell 5, site 110", "note": "Its form is shallow in r²SCAN, and may ionise in a larger cell.", "r²SCAN": 357.3, "LAK": 384.2, "HSE06": 418.1}, {"member": "cell 6, site 108", "note": "Its form is shallow in r²SCAN, and may ionise in a larger cell.", "r²SCAN": 71.5, "LAK": 72.0, "HSE06": 72.1}, {"member": "cell 6, site 85", "note": "Its form is shallow in r²SCAN, and may ionise in a larger cell.", "r²SCAN": 258.7, "LAK": 253.9, "HSE06": 275.8}, {"member": "cell 7, site 76", "note": "Its form is shallow in r²SCAN, and may ionise in a larger cell.", "r²SCAN": 239.0, "LAK": 244.7, "HSE06": 269.2}, {"member": "cell 7, site 78", "note": "Its form is shallow in r²SCAN, and may ionise in a larger cell.", "r²SCAN": 103.5, "LAK": 108.1, "HSE06": 106.0}, {"member": "cell 7, site 80", "r²SCAN": 37.8, "LAK": 37.1, "HSE06": 38.4}, {"member": "cell 8, site 126", "r²SCAN": 126.4, "LAK": 131.8, "HSE06": 130.5}], "agreement": {"margin": 1.0, "all methods": {"on_each_member's_sign": {"agree": 17, "disagree": 0}, "on_each_pair's_order": {"agree": 133, "disagree": 3}}, "LAK against r²SCAN": {"on_each_member's_sign": {"agree": 17, "disagree": 0}, "on_each_pair's_order": {"agree": 135, "disagree": 1}, "mean_difference": 6.04, "mean_absolute_difference_as_percent_of_the_mean_size": 4.8, "mean_absolute_difference_in_changes_between_members_as_percent_of_their_mean_size": 9.9}, "HSE06 against r²SCAN": {"on_each_member's_sign": {"agree": 17, "disagree": 0}, "on_each_pair's_order": {"agree": 134, "disagree": 2}, "mean_difference": 18.1, "mean_absolute_difference_as_percent_of_the_mean_size": 9.7, "mean_absolute_difference_in_changes_between_members_as_percent_of_their_mean_size": 16.2}}}, {"quantity": "⁶⁹Ga's isotropic coupling at the metal with the most spin at charge +1, in MHz", "methods_and_checks": ["Plane-wave PAW DFT in VASP 6.6.1, with the potentials In_d, Ga_d_GW, Zn, O and H, at 450 eV, in a periodic amorphous cell of about 72 metal atoms, made self-consistent at the one k-point (¼, ¼, ¼). Each run begins with a rough one in PBEsol, which in a charged cell gives a BRMIX warning, as it starts from neutral atoms. Every run is a single point at a structure that r²SCAN relaxed in our DFT code, in a cell that a learned potential had quenched. A defect's structure is a minimum from a search about one site. It needn't be the lowest there, nor its charge the stable one. The cell has one defect for about 100 O, and a uniform background cancels any charge. Its O are matched to the perfect film's by the least movement, which also names any vacant site, and a distance from the defect is from the nearest of that site and its H. r²SCAN and LAK are meta-GGAs, and HSE06 is a screened hybrid. A hyperfine coupling, as ESR or ENDOR sees it, is between the cell's one unpaired electron and a nucleus, with the atoms at rest, scalar relativity and no spin–orbit coupling. It has an isotropic (Fermi contact) part and a dipolar one, and its principal values include both. The core's polarisation is included for O, and left out for the metals. The nuclear g-factors are 5.586 for ¹H, −0.758 for ¹⁷O, 1.231 for ¹¹⁵In, 1.344 for ⁶⁹Ga and 0.350 for ⁶⁷Zn, from PySCF's table. An atom's spin is that within its own sphere, so the atoms' spins add up to less than one, and H's small sphere holds only about 37% of a neutral H atom's. The spread is the share of the atoms over which the spin lies, by the participation ratio of their spins' sizes. The pattern's standard deviation is that in field of all the ESR lines together, resolved splittings included, from the couplings of all the cell's In, Ga and H, taken as those isotopes, over all directions, at a g of 2 and in a much greater field. It isn't one line's width, and where one nucleus gives most of it, ESR may see separate lines. In, Ga and Zn count as bonded to O within 2.65, 2.35 and 2.5 Å, and to H within 2.45, 2.2 and 2.25, and H to O within 1.3. Such a form is almost never the stable one, and many sites have none. Of about 2,100, 99% lay over the mean of the two neighbouring charges in HSE06, and a neutral H atom by 1.7 to 3.2 eV. In eight small radicals in r²SCAN, each element's largest principal values were on average within 3% of those of PySCF with all electrons. In another, whose spin lies in a p orbital of O, r²SCAN's isotropic part there was 50% too large, and HSE06's 4%. At a Zn with spin in its d shell, the core's term that is left out can exceed the isotropic coupling. In six defects' cells in r²SCAN, four k-points moved the largest isotropic coupling by at most 3%, though in three the gap closed, so a larger cell, which wasn't tried, might not hold the electron so. LAK's and HSE06's values are at r²SCAN's structure, and would differ at their own. No second code has repeated a film. Against the largest principal values at ten nuclei, of interstitial Zn in ZnSe, H in CaF₂, muonium in MgO and the radicals ZnH, GaO and InO, HSE06's median miss was 5%, with eight within 30%, which passes our bars of 15% and three quarters. r²SCAN's was 5%, and LAK's 6%. But the only Ga and In among them, in GaO and InO, were 46 and 68% too small in HSE06, 30 and 44% in r²SCAN, and 10 and 12% in LAK. We found no measured coupling of a vacancy, or in a film."], "members": [{"member": "cell 1, site 154, Ga 50 (3 O)", "note": "Its form lies over another that a wider search found at its site.", "r²SCAN": 899.0, "LAK": 917.0, "HSE06": 907.0}, {"member": "cell 1, site 157, Ga 48 (3 O)", "note": "Its form is shallow in r²SCAN, and may ionise in a larger cell.", "r²SCAN": 1967.0, "LAK": 2034.0, "HSE06": 2012.0}, {"member": "cell 3, site 118, Ga 51 (3 O)", "r²SCAN": 1205.0, "LAK": 1261.0, "HSE06": 1227.0}, {"member": "cell 3, site 129, Ga 56 (4 O)", "note": "Its form is shallow in r²SCAN, and may ionise in a larger cell.", "r²SCAN": 1192.0, "LAK": 1256.0, "HSE06": 1327.0}, {"member": "cell 4, site 166, Ga 39 (3 O)", "r²SCAN": 1822.0, "LAK": 1891.0, "HSE06": 1843.0}, {"member": "cell 6, site 108, Ga 41 (3 O)", "note": "Its form is shallow in r²SCAN, and may ionise in a larger cell.", "r²SCAN": 1629.0, "LAK": 1699.0, "HSE06": 1682.0}, {"member": "cell 7, site 78, Ga 58 (3 O)", "note": "Its form is shallow in r²SCAN, and may ionise in a larger cell.", "r²SCAN": 2493.0, "LAK": 2649.0, "HSE06": 2580.0}, {"member": "cell 7, site 80, Ga 46 (3 O)", "r²SCAN": 743.0, "LAK": 744.0, "HSE06": 770.0}, {"member": "cell 8, site 126, Ga 56 (3 O)", "r²SCAN": 3140.0, "LAK": 3286.0, "HSE06": 3248.0}], "agreement": {"margin": 10.0, "all methods": {"on_each_member's_sign": {"agree": 9, "disagree": 0}, "on_each_pair's_order": {"agree": 35, "disagree": 1}}, "LAK against r²SCAN": {"on_each_member's_sign": {"agree": 9, "disagree": 0}, "on_each_pair's_order": {"agree": 35, "disagree": 0, "too_close_to_tell": 1}, "mean_difference": 71.9, "mean_absolute_difference_as_percent_of_the_mean_size": 4.3, "mean_absolute_difference_in_changes_between_members_as_percent_of_their_mean_size": 6.3}, "HSE06 against r²SCAN": {"on_each_member's_sign": {"agree": 9, "disagree": 0}, "on_each_pair's_order": {"agree": 35, "disagree": 1}, "mean_difference": 56.2, "mean_absolute_difference_as_percent_of_the_mean_size": 3.4, "mean_absolute_difference_in_changes_between_members_as_percent_of_their_mean_size": 5.6}}}, {"quantity": "¹¹⁵In's isotropic coupling at the metal with the most spin at charge +1, in MHz", "methods_and_checks": ["Plane-wave PAW DFT in VASP 6.6.1, with the potentials In_d, Ga_d_GW, Zn, O and H, at 450 eV, in a periodic amorphous cell of about 72 metal atoms, made self-consistent at the one k-point (¼, ¼, ¼). Each run begins with a rough one in PBEsol, which in a charged cell gives a BRMIX warning, as it starts from neutral atoms. Every run is a single point at a structure that r²SCAN relaxed in our DFT code, in a cell that a learned potential had quenched. A defect's structure is a minimum from a search about one site. It needn't be the lowest there, nor its charge the stable one. The cell has one defect for about 100 O, and a uniform background cancels any charge. Its O are matched to the perfect film's by the least movement, which also names any vacant site, and a distance from the defect is from the nearest of that site and its H. r²SCAN and LAK are meta-GGAs, and HSE06 is a screened hybrid. A hyperfine coupling, as ESR or ENDOR sees it, is between the cell's one unpaired electron and a nucleus, with the atoms at rest, scalar relativity and no spin–orbit coupling. It has an isotropic (Fermi contact) part and a dipolar one, and its principal values include both. The core's polarisation is included for O, and left out for the metals. The nuclear g-factors are 5.586 for ¹H, −0.758 for ¹⁷O, 1.231 for ¹¹⁵In, 1.344 for ⁶⁹Ga and 0.350 for ⁶⁷Zn, from PySCF's table. An atom's spin is that within its own sphere, so the atoms' spins add up to less than one, and H's small sphere holds only about 37% of a neutral H atom's. The spread is the share of the atoms over which the spin lies, by the participation ratio of their spins' sizes. The pattern's standard deviation is that in field of all the ESR lines together, resolved splittings included, from the couplings of all the cell's In, Ga and H, taken as those isotopes, over all directions, at a g of 2 and in a much greater field. It isn't one line's width, and where one nucleus gives most of it, ESR may see separate lines. In, Ga and Zn count as bonded to O within 2.65, 2.35 and 2.5 Å, and to H within 2.45, 2.2 and 2.25, and H to O within 1.3. Such a form is almost never the stable one, and many sites have none. Of about 2,100, 99% lay over the mean of the two neighbouring charges in HSE06, and a neutral H atom by 1.7 to 3.2 eV. In eight small radicals in r²SCAN, each element's largest principal values were on average within 3% of those of PySCF with all electrons. In another, whose spin lies in a p orbital of O, r²SCAN's isotropic part there was 50% too large, and HSE06's 4%. At a Zn with spin in its d shell, the core's term that is left out can exceed the isotropic coupling. In six defects' cells in r²SCAN, four k-points moved the largest isotropic coupling by at most 3%, though in three the gap closed, so a larger cell, which wasn't tried, might not hold the electron so. LAK's and HSE06's values are at r²SCAN's structure, and would differ at their own. No second code has repeated a film. Against the largest principal values at ten nuclei, of interstitial Zn in ZnSe, H in CaF₂, muonium in MgO and the radicals ZnH, GaO and InO, HSE06's median miss was 5%, with eight within 30%, which passes our bars of 15% and three quarters. r²SCAN's was 5%, and LAK's 6%. But the only Ga and In among them, in GaO and InO, were 46 and 68% too small in HSE06, 30 and 44% in r²SCAN, and 10 and 12% in LAK. We found no measured coupling of a vacancy, or in a film."], "members": [{"member": "cell 1, site 154, from a later search, In 8 (4 O)", "note": "Its form is shallow in r²SCAN, and may ionise in a larger cell.", "r²SCAN": 2270.0, "LAK": 2321.0, "HSE06": 2456.0}, {"member": "cell 1, site 94, In 5 (4 O)", "note": "Its form is shallow in r²SCAN, and may ionise in a larger cell.", "r²SCAN": 4391.0, "LAK": 4605.0, "HSE06": 4702.0}, {"member": "cell 2, site 109, In 13 (4 O)", "note": "Its form is shallow in r²SCAN, and may ionise in a larger cell.", "r²SCAN": 2773.0, "LAK": 3031.0, "HSE06": 3323.0}, {"member": "cell 2, site 113, In 19 (5 O)", "note": "Its form is shallow in r²SCAN, and may ionise in a larger cell.", "r²SCAN": 3278.0, "LAK": 3680.0, "HSE06": 3847.0}, {"member": "cell 5, site 109, In 7 (4 O)", "r²SCAN": 1672.0, "LAK": 1633.0, "HSE06": 1774.0}, {"member": "cell 5, site 110, In 25 (5 O)", "note": "Its form is shallow in r²SCAN, and may ionise in a larger cell.", "r²SCAN": 3406.0, "LAK": 3697.0, "HSE06": 4019.0}, {"member": "cell 6, site 85, In 3 (4 O)", "note": "Its form is shallow in r²SCAN, and may ionise in a larger cell.", "r²SCAN": 2486.0, "LAK": 2453.0, "HSE06": 2658.0}, {"member": "cell 7, site 76, In 14 (5 O)", "note": "Its form is shallow in r²SCAN, and may ionise in a larger cell.", "r²SCAN": 2144.0, "LAK": 2256.0, "HSE06": 2444.0}], "agreement": {"margin": 10.0, "all methods": {"on_each_member's_sign": {"agree": 8, "disagree": 0}, "on_each_pair's_order": {"agree": 28, "disagree": 0}}, "LAK against r²SCAN": {"on_each_member's_sign": {"agree": 8, "disagree": 0}, "on_each_pair's_order": {"agree": 28, "disagree": 0}, "mean_difference": 157.0, "mean_absolute_difference_as_percent_of_the_mean_size": 6.2, "mean_absolute_difference_in_changes_between_members_as_percent_of_their_mean_size": 19.0}, "HSE06 against r²SCAN": {"on_each_member's_sign": {"agree": 8, "disagree": 0}, "on_each_pair's_order": {"agree": 28, "disagree": 0}, "mean_difference": 350.0, "mean_absolute_difference_as_percent_of_the_mean_size": 12.5, "mean_absolute_difference_in_changes_between_members_as_percent_of_their_mean_size": 23.3}}}]}